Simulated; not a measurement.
{"formula": "Ca6Mg5Ga", "space_group": "Immm", "property": "plasma frequency and Fermi velocity", "method": {"name": "r²SCAN", "program": "The DFT code and BoltzTraP2 26.3.1", "known_error": "In our tests on 28 metals, its plasma frequencies missed the measured ones by 13% in the median and were mostly too high, most of all in the magnets Fe and FeSn, at 1.7 and 2.6 times the measured."}, "notes": ["BoltzTraP2 interpolated the bands from 5117 irreducible k-points. The sums over the Fermi surface are at 300 K, without spin–orbit coupling. The plasma frequency is Drude's, unscreened. All electrons are taken to have one mean free path λ, which isn't calculated. Correlations that make electrons heavier are left out."], "structure": {"cell": {"a": 5.5, "b": 7.87, "c": 16.553}, "sites": [["Ca", "4g", 0, 0.2695, 0], ["Ca", "8l", 0, 0.2391, 0.3415], ["Mg", "2b", 0, 0.5, 0.5], ["Mg", "4i", 0, 0, 0.1666], ["Mg", "4j", 0.5, 0, 0.3203], ["Ga", "2c", 0.5, 0.5, 0]], "relaxed_in": "r²SCAN", "starting_structure": "a calculated one from the Alexandria database"}, "values": {"plasma_frequency_eV": 4.25, "rms_fermi_velocity_1e5_m_per_s": 5.6, "resistivity_times_mean_free_path_1e-16_ohm_m2": 16.3, "lowest_plasma_frequency_eV": 3.99, "highest_plasma_frequency_eV": 4.38, "resistivity_times_mean_free_path_along_best_axis_1e-16_ohm_m2": 15.7, "resistivity_times_mean_free_path_along_worst_axis_1e-16_ohm_m2": 17.1}, "ground_state": {"method": "r²SCAN", "program": "dft", "energy_above_hull_meV_per_atom": 40, "magnetic_order": "none"}, "notes_on_the_results": {"notes": ["The plasma frequency is 4.38 eV along c, 4.37 along a and 3.99 along b, with a root mean square of 4.25. On their own k-mesh, these sums have 0.66 states per eV and atom at the Fermi level.", "The resistivity times λ is 15.7 × 10⁻¹⁶ Ω m² along a, 16.3 along c and 17.1 along b, with a harmonic mean of 16.3."]}, "run_times": {"this_property": ["r²SCAN single point with band energies, 13 runs (12 atoms, 135 k-points): from 10 s (bands at 42 k-points) to 68 s (bands at 1,706 k-points) on 16 vCPUs (AMD EPYC), summing to 6.6 min.", "BoltzTraP2, band interpolation and Boltzmann transport, 5 runs (12 atoms): from 6 s (7 bands, 42 irreducible k-points) to 21 s (7 bands, 1,734 irreducible k-points) on 4 vCPUs (AMD EPYC), summing to 51 s.", "BoltzTraP2, band interpolation and Boltzmann transport (12 atoms, 8 bands, 5,117 irreducible k-points): 78 s on 32 vCPUs (AMD EPYC).", "Together these used 2.5 vCPU-hours."]}}